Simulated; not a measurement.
{"formula": "AgBe4SbO7", "space_group": "P6_3mc", "property": "refractive index and optical absorption", "method": {"name": "r²SCAN by independent particles, moved to HSE06's gap, without excitons, local fields, phonons or spin–orbit coupling", "program": "dft", "known_error": "In our tests on 54 crystals with direct gaps over 1.2 eV, it missed the refractive index measured below the gap by 3% on average, while Abbe numbers were about a quarter too high, and absorption near the edge was often only half the measured."}, "notes": ["If p, d or f levels of Sb form a band edge, spin–orbit coupling mixes them, which can brighten a weak or forbidden transition, though not one that parity forbids, and can shrink the spread between polarisations.", "The remaining notes are on the crystal's structure and ground state.", "r²SCAN puts Cu's and Ag's filled d levels too high, so such a compound's gap is typically 0.8 to 1.5 eV too narrow, and can close."], "caution": "Some of these results are doubtful; see the notes after them.", "values": {"refractive_index_at_long_wavelengths": 1.84, "electronic_permittivity": 3.39, "refractive_index_at_589_nm": 1.86, "birefringence_at_long_wavelengths": 0.001, "birefringence_at_589_nm": 0.001, "abbe_number": 57, "onset_of_direct_absorption_at_1_per_μm_eV": 5.29, "onset_above_band_gap_eV": 1.03, "onset_of_direct_absorption_at_10_per_μm_eV": 6.0, "direct_absorption_at_589_nm_per_μm": 0, "efficiency_of_an_ideal_solar_cell_0.5_μm_thick_by_direct_absorption_percent": 0.0}, "structure": {"cell": {"a": 5.456, "c": 8.892}, "sites": [["Ag", "2b", "1/3", "2/3", 0], ["Be", "2a", 0, 0, 0.0639], ["Be", "6c", 0.1656, 0.8344, 0.3116], ["Sb", "2b", "1/3", "2/3", 0.6247], ["O", "2a", 0, 0, 0.2496], ["O", "6c", 0.1615, 0.8385, 0.4964], ["O", "6c", 0.4954, 0.5046, 0.2535]], "relaxed_in": "r²SCAN", "starting_structure": "a guess, made by putting other elements into another crystal's structure, and relaxing or resizing it with learned potentials"}, "ground_state": {"method": "r²SCAN", "program": "dft", "energy_above_hull_meV_per_atom": 0, "magnetic_order": "none"}, "notes_on_the_results": {"notes": ["Every transition is moved up by 1.22 eV, which makes the least direct gap 4.29 eV, as in HSE06. The band gap in HSE06 is 4.26 eV, and without phonons nothing is absorbed between the two.", "The transition across r²SCAN's least direct gap, at Γ, is forbidden or nearly so: its Kane energy 2|p|²/m is under 0.01 eV. The first transition at that point whose mean Kane energy is 1 eV or more lies 1.41 eV higher.", "Direct absorption that is under 1 per μm, but can still matter in a thick piece, begins at the least direct gap of 4.29 eV.", "Some polarisation reaches 1 per μm at 5.25 eV, and at 5.43 eV all of them do, a spread of 0.19 eV. By axis, it is first reached at 5.25 eV across c and 5.43 eV along c.", "Up to 11 eV, the mean ε₂, smoothed by 0.1 eV, has a peak of 1.9 at 8.1 eV.", "Spin–orbit coupling, which is left out, narrows the least direct gap by 0.08 eV, and may move the onsets by as much.", "The onsets share the error of HSE06's gap. In our tests on crystals other than halides to which it gave 4 to 6 eV, HSE06 missed 14 measured band gaps by 0.4 eV on average, nearly always too narrow, and 28 edges of absorption by as much, either way."]}, "run_times": {"this_property": ["HSE06 single point with band energies (26 atoms, 48 k-points, bands at 4 k-points): 58 s on 16 vCPUs (Intel Xeon).", "r²SCAN single point with independent-particle optics (26 atoms, 100 k-points, 144 bands, k·p interpolation between the k-points): 66 s on 4 vCPUs (Intel Xeon).", "r²SCAN single point with independent-particle optics (26 atoms, 100 k-points, 1 k-point for the optics, 36 empty bands): 24 s on 4 vCPUs (Intel Xeon).", "Together these used 21 vCPU-minutes."]}}